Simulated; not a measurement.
{"formula": "Th3Pd4", "space_group": "R-3", "property": "plasma frequency and Fermi velocity", "method": {"name": "r²SCAN", "program": "The DFT code and BoltzTraP2 26.3.1", "known_error": "In our tests on 28 metals, its plasma frequencies missed the measured ones by 13% in the median and were mostly too high, most of all in the magnets Fe and FeSn, at 1.7 and 2.6 times the measured."}, "notes": ["BoltzTraP2 interpolated the bands from 2838 irreducible k-points. The sums over the Fermi surface are at 300 K, without spin–orbit coupling. The plasma frequency is Drude's, unscreened. All electrons are taken to have one mean free path λ, which isn't calculated. Correlations that make electrons heavier are left out."], "structure": {"cell": {"a": 13.847, "c": 5.756}, "sites": [["Th", "18f", 0.0403, 0.2094, 0.2374], ["Pd", "3a", 0, 0, 0], ["Pd", "3b", 0, 0, 0.5], ["Pd", "18f", 0.0515, 0.4443, 0.3794]], "relaxed_in": "r²SCAN", "starting_structure": "a calculated one from the Materials Project"}, "values": {"plasma_frequency_eV": 2.59, "rms_fermi_velocity_1e5_m_per_s": 2.9, "resistivity_times_mean_free_path_1e-16_ohm_m2": 23.3, "lowest_plasma_frequency_eV": 2.31, "highest_plasma_frequency_eV": 3.07, "resistivity_times_mean_free_path_along_best_axis_1e-16_ohm_m2": 17.7, "resistivity_times_mean_free_path_along_worst_axis_1e-16_ohm_m2": 27.6}, "ground_state": {"method": "r²SCAN", "program": "dft", "energy_above_hull_meV_per_atom": 10, "magnetic_order": "none"}, "notes_on_the_results": {"notes": ["The plasma frequency is 2.31 eV in the ab plane and 3.07 along c, with a root mean square of 2.59. On their own k-mesh, these sums have 0.69 states per eV and atom at the Fermi level.", "The resistivity times λ is 27.6 × 10⁻¹⁶ Ω m² in the ab plane and 17.7 along c, with a harmonic mean of 23.3."]}, "run_times": {"this_property": ["r²SCAN single point with band energies, 13 runs (14 atoms, 175 k-points): from 21 s (bands at 58 k-points) to 68 s (bands at 320 k-points) on 16 vCPUs (AMD EPYC), summing to 11 min.", "BoltzTraP2, band interpolation and Boltzmann transport, 5 runs (14 atoms, 10 bands): from 3 s (58 irreducible k-points) to 51 s (2,838 irreducible k-points) on 4 vCPUs (AMD EPYC), summing to 69 s.", "Together these used 2.9 vCPU-hours."]}}